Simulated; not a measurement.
{"formula": "PrZnPO", "space_group": "R-3m", "property": "Seebeck coefficient against doping and temperature", "of": {"carriers": "holes"}, "method": {"name": "Boltzmann equation at a constant relaxation time, on HSE06's bands without spin–orbit coupling, as our own script fitted them to its levels and r²SCAN's", "program": "Our DFT code and BoltzTraP2 26.3.1", "known_error": "In our only tests with gaps over 1 eV in r²SCAN, on three oxides and TiCoSb, whose gaps reach 2.2 eV, it fell short of all 14 measured coefficients, typically by a third. Those tests were with spin–orbit coupling."}, "notes": ["BoltzTraP2 interpolated the bands from 242 k-points that symmetry leaves distinct, and misses further points near the edges by about 1 meV.", "Each mass is that of one parabolic band with as many holes and the same conductivity or Seebeck coefficient.", "While one sign of carrier conducts, the coefficient depends on how the relaxation time changes with energy, and not on its length. The second set of values has scattering in proportion to the density of states, which in doped crystals missed measurements by more, nearly always falling short, and sometimes had the wrong sign.", "The highest power factor is sought among the dopings of 10¹⁷ to 10²¹ per cm³ that give the coefficient the carriers' own sign, and leave the Fermi level within 0.5 eV of the gap.", "Doping only moves the Fermi level in the static crystal's bands, which is crude at 10²¹ per cm³. Phonon drag and polarons are left out, and whether the crystal can be so doped or so heated isn't calculated.", "The remaining notes are on the crystal's structure and ground state.", "Pr is calculated as trivalent, with its 4f electrons held in the core, so their moment and levels are left out. Its PAW file is pslibrary's, regenerated with an added f projector that was set by agreement with VASP.", "Pr's filled 4f level can really lie above the anions' bands, and narrow the gap greatly.", "The gap in r²SCAN is typically 20 to 30% too narrow, by our tests."], "caution": "Some of these results are doubtful; see the notes after them.", "values": {"net_doping_per_cm3": [1e+18, 1e+19, 1e+20, 1e+21], "seebeck_coefficient_microvolt_per_K": {"300 K": [524, 327, 142, 22], "600 K": [598, 400, 205, 43], "900 K": [637, 438, 242, 63]}, "seebeck_coefficient_with_scattering_by_density_of_states_microvolt_per_K": {"300 K": [479, 285, 120, 15], "600 K": [573, 376, 187, 30], "900 K": [617, 419, 224, 44]}, "seebeck_coefficient_by_axis_microvolt_per_K": {"a": {"300 K": [526, 329, 143, 22], "600 K": [599, 401, 206, 43], "900 K": [638, 439, 242, 63]}, "c": {"300 K": [476, 278, 88, 17], "600 K": [543, 345, 152, 36], "900 K": [587, 390, 196, 67]}}, "conductivity_over_relaxation_time_1e18_per_ohm_m_s": {"300 K": [0.055, 0.55, 5.2, 40], "600 K": [0.05, 0.5, 4.9, 40], "900 K": [0.047, 0.47, 4.6, 38]}, "conductivity_over_relaxation_time_by_axis_1e18_per_ohm_m_s": {"a": {"300 K": [0.08, 0.79, 7.6, 60], "600 K": [0.073, 0.73, 7.2, 59], "900 K": [0.069, 0.69, 6.8, 57]}, "c": {"300 K": [0.0062, 0.06, 0.42, 1.2], "600 K": [0.0037, 0.036, 0.3, 1.2], "900 K": [0.0027, 0.027, 0.24, 1.3]}}, "fermi_level_below_the_valence_band_top_eV": {"300 K": [-0.09, -0.03, 0.05, 0.32], "600 K": [-0.24, -0.12, 0.01, 0.31], "900 K": [-0.41, -0.23, -0.03, 0.31]}, "conductivity_mass_in_electron_masses": {"300 K": [0.51, 0.51, 0.54, 0.7], "600 K": [0.56, 0.56, 0.58, 0.71], "900 K": [0.6, 0.6, 0.61, 0.74]}, "seebeck_mass_in_electron_masses": {"300 K": [1.3, 1.3, 1.2, 0.72], "600 K": [1.1, 1.1, 1.1, 0.72], "900 K": [1.0, 1.0, 0.98, 0.71]}, "highest_power_factor_over_relaxation_time_1e10_W_per_m_K2_s": {"300 K": 11, "600 K": 21, "900 K": 31}, "doping_at_that_power_factor_per_cm3": {"300 K": 8e+19, "600 K": 2e+20, "900 K": 2e+20}, "seebeck_coefficient_at_that_power_factor_microvolt_per_K": {"300 K": 159, "600 K": 168, "900 K": 171}, "gap_of_these_bands_eV": 1.98}, "structure": {"cell": {"a": 4.004, "c": 31.35}, "sites": [["Pr", "6c", 0, 0, 0.1182], ["Zn", "6c", 0, 0, 0.304], ["P", "6c", 0, 0, 0.3847], ["O", "6c", 0, 0, 0.195]], "relaxed_in": "r²SCAN", "starting_structure": "a calculated one from the Materials Project"}, "ground_state": {"method": "r²SCAN", "program": "our DFT code", "energy_above_hull_meV_per_atom": 0, "magnetic_order_without_4f_moments": "none"}, "notes_on_the_results": {"notes": ["The bands are r²SCAN's, corrected by a fit to HSE06's own levels at 58 k-points. Near the edges the fit misses a point that is left out of it by about 2 meV, on average.", "The bands have a gap of 1.98 eV, against a gap of 1.49 eV in r²SCAN. The 4f electrons of Pr are held in the core. That leaves out their moments, which would scatter the carriers, and their levels, which may lie in the gap and trap them.", "Within 0.3 eV of their top, the valence bands have maxima at the zone-boundary point k = (0, 0, 1.5) (one valley, shared by 2 bands). Here k is in the reciprocal axes of the conventional cell. Valleys with a barrier of under 15 meV between them count as one.", "These bands leave out spin–orbit coupling, which our DFT code can't give with the PAW files that we made to hold 4f in the core. It would change the coefficient wherever it splits or moves a band's edge, and may well split the holes', which several bands share. In VASP's r²SCAN, the bands have a gap of 1.47 eV with it, and a gap of 1.49 eV without.", "The values without an axis are for grains of all orientations side by side. It can conduct under 5% as well along c as it does at best, so the coefficient there is of little use.", "The remaining notes are on the crystal's structure and ground state.", "Learned potentials relaxed some other structures of this formula and put them higher, and DFT didn't calculate them, so one may still be lower."]}, "run_times": {"this_property": ["Our DFT code, r²SCAN single point with band energies, 7 runs (8 atoms, 100 k-points): from 7 s (bands at 11 k-points) to 16 s (bands at 128 k-points) on 4 vCPUs (AMD EPYC), summing to 72 s.", "Gaussian-process model of a hybrid's correction to the bands, 3 runs: 1 s each on 4 vCPUs (Intel Xeon), summing to 3 s.", "Our DFT code, HSE06 single point with band energies, 2 runs (8 atoms, 50 k-points, light settings): 2.0 min (bands at 20 k-points) and 2.8 min (bands at 28 k-points) on 16 vCPUs (AMD EPYC).", "BoltzTraP2, band interpolation and Boltzmann transport (8 atoms, 7 bands, 242 irreducible k-points): 15 s on 4 vCPUs (Intel Xeon).", "BoltzTraP2, band interpolation and search for valleys (8 atoms, 7 bands, 242 irreducible k-points): 13 s on 4 vCPUs (Intel Xeon).", "Together these used 85 vCPU-minutes."]}}